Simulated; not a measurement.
{"formula": "Pd4CuZn8", "space_group": "Pmm2", "property": "plasma frequency and Fermi velocity", "method": {"name": "r²SCAN", "program": "The DFT code and BoltzTraP2 26.3.1", "known_error": "In our tests on 28 metals, its plasma frequencies missed the measured ones by 13% in the median and were mostly too high, most of all in the magnets Fe and FeSn, at 1.7 and 2.6 times the measured."}, "notes": ["BoltzTraP2 interpolated the bands from 1309 irreducible k-points. The sums over the Fermi surface are at 300 K, without spin–orbit coupling. The plasma frequency is Drude's, unscreened. All electrons are taken to have one mean free path λ, which isn't calculated. Correlations that make electrons heavier are left out."], "values": {"plasma_frequency_eV": 6.0, "rms_fermi_velocity_1e5_m_per_s": 8.85, "resistivity_times_mean_free_path_1e-16_ohm_m2": 12.8, "lowest_plasma_frequency_eV": 5.24, "highest_plasma_frequency_eV": 7.18, "resistivity_times_mean_free_path_along_best_axis_1e-16_ohm_m2": 9.24, "resistivity_times_mean_free_path_along_worst_axis_1e-16_ohm_m2": 17.5}, "structure": {"cell": {"a": 2.78, "b": 4.277, "c": 15.582}, "sites": [["Pd", "1a", 0, 0, 0], ["Pd", "1b", 0, 0.5, 0.1817], ["Pd", "1c", 0.5, 0, 0.4301], ["Pd", "1d", 0.5, 0.5, 0.6417], ["Cu", "1a", 0, 0, 0.7264], ["Zn", "1a", 0, 0, 0.2851], ["Zn", "1a", 0, 0, 0.5762], ["Zn", "1b", 0, 0.5, 0.4865], ["Zn", "1b", 0, 0.5, 0.7944], ["Zn", "1c", 0.5, 0, 0.1396], ["Zn", "1c", 0.5, 0, 0.8621], ["Zn", "1d", 0.5, 0.5, 0.0223], ["Zn", "1d", 0.5, 0.5, 0.3306]], "relaxed_in": "r²SCAN", "starting_structure": "a calculated one from the Alexandria database"}, "ground_state": {"method": "r²SCAN", "program": "dft", "energy_above_hull_meV_per_atom": 88, "magnetic_order": "none"}, "notes_on_the_results": {"notes": ["The plasma frequency is 7.18 eV along b, 5.40 along a and 5.24 along c, with a root mean square of 6.00. On their own k-mesh, these sums have 0.25 states per eV and atom at the Fermi level.", "The resistivity times λ is 9.24 × 10⁻¹⁶ Ω m² along b, 14.5 along a and 17.5 along c, with a harmonic mean of 12.8."]}, "run_times": {"this_property": ["r²SCAN single point with band energies, 8 runs (13 atoms, 252 k-points): from 21 s (bands at 654 k-points) to 2.2 min (bands at 320 k-points) on 16 vCPUs, summing to 6.3 min.", "BoltzTraP2, band interpolation and Boltzmann transport, 4 runs (13 atoms): from 11 s (9 bands, 204 irreducible k-points) to 24 s (10 bands, 1,309 irreducible k-points) on 4 vCPUs (AMD EPYC), summing to 61 s.", "Together these used 1.7 vCPU-hours."]}}